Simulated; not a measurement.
{"formula": "Sr5Mo2N7", "space_group": "P-1", "property": "relaxed structure and formation energy", "method": {"name": "r²SCAN", "program": "dft", "known_error": "On compounds other than oxides and halides in our tests, it missed measured formation enthalpies by 0.06 eV per atom and volumes by 1.6% on average. Its competing phases and elements may have used any of our builds. Put on one zero, their energies agreed within 0.13 meV per atom in nine of ten, but about one magnetic run in fifty ended in another state."}, "notes": ["A learned potential took the relaxation's first steps, and DFT finished it. No distortion of lower symmetry was looked for, except any that an order of spins or orbitals brings, so the crystal may be unstable against one.", "The hull is built from a list of measured and predicted phases of these elements, in the same method. Most of those were relaxed by a learned potential and then loosely by DFT, which in a few left the potential's cell as it was.", "In our tests the cohesive energies of 22 transition metals missed by 0.4 eV per atom on average, and a compound carries its elements' errors in proportion.", "A label such as Sr1 counts that element's sites, in the structure's order.", "The formation energy is relative to fcc Sr (ferromagnetic in r²SCAN, unlike the real metal; the moments lower that metal by about 8 meV per Sr atom), bcc Mo and N₂ molecules.", "Our list of phases has no other structure of this formula, so none was compared.", "The gap in r²SCAN is typically 20 to 30% too narrow, by our tests."], "values": {"formation_energy_eV_per_atom": -1.111, "energy_above_hull_meV_per_atom": 0, "cohesive_energy_eV_per_atom": 4.95, "band_gap_eV": 1.42, "gap_is_direct": true, "least_direct_gap_eV": 1.42, "density_g_per_cm3": 4.84, "volume_Å3_per_atom": 17.84, "magnetic_order": "none", "dimensions_of_bonding": 3, "is_polar": false, "nearest_neighbours_Å": {"Mo–N": 1.82, "Sr–N": 2.55}, "neighbours": {"Sr1": "5 N at 2.55 to 2.72 Å [1 more N at 3.41 Å]", "Sr2": "6 N at 2.58 to 2.90 Å", "Sr3": "7 N (5 at 2.56 to 2.73 and 2 at 3.36 to 3.54 Å), 2 Mo at 3.24 and 3.30 Å and 2 Sr at 3.41 and 3.48 Å", "Sr4": "7 N at 2.57 to 3.35 Å", "Sr5": "7 N (6 at 2.60 to 2.93 and 1 at 3.38 Å) and 2 Mo at 3.32 and 3.36 Å", "Mo1": "4 N at 1.82 to 2.03 Å [MoN₄ tetrahedron, uneven bonds, angles 96 to 117°]", "Mo2": "4 N (1 at 1.86, 2 at 1.87 and 1 at 1.88 Å) [MoN₄ tetrahedron, angles 105 to 112°]", "N1": "2 Mo at 2.00 and 2.03 Å (84° apart) and 4 Sr (3 at 2.61 to 2.78 and 1 at 3.38 Å)", "N2": "1 Mo at 1.84 Å and 4 Sr (2 at 2.63, 1 at 2.64 and 1 at 2.82 Å)", "N3 and N4": "1 Mo at 1.86 to 1.87 Å and 5 Sr (4 at 2.55 to 2.80 and 1 at 3.36 to 3.54 Å)", "N5": "1 Mo at 1.82 Å and 5 Sr (3 at 2.57 to 2.73 and 2 at 3.35 to 3.41 Å)", "N6 and N7": "1 Mo at 1.87 to 1.88 Å and 5 Sr at 2.56 to 3.05 Å"}, "shortest_distances_of_other_pairs_Å": {"Mo–Mo": 2.7}, "lowest_mixture_of_other_formulas": [{"formula": "Sr3MoN4", "space_group": "C2/c", "share_of_atoms": 0.932, "formation_energy_eV_per_atom": -1.124, "structure_is_from": "the Materials Project"}, {"formula": "Sr2Mo6N9", "space_group": "Amm2", "share_of_atoms": 0.064, "formation_energy_eV_per_atom": -0.797, "structure_is_from": "our own calculations"}, {"formula": "Mo", "share_of_atoms": 0.004}], "energy_above_that_mixture_meV_per_atom": -12}, "measured": ["Measured at an unlisted temperature: a = 6.421 Å, b = 9.190 Å, c = 9.263 Å, α = 64.94°, β = 82.96° and γ = 89.69° (Bailey et al., Zeitschrift für anorganische und allgemeine Chemie 630, 2177, 2004; COD 1534778). The relaxed volume is 1.8% larger. In the measured cell, the relaxed fractional coordinates put every atom within 0.09 Å of its measured place.", "Measured: volume 17.53 Å³/atom (diffraction)."], "structure": {"cell": {"a": 6.453, "b": 9.26, "c": 9.316, "alpha": 64.71, "beta": 83.38, "gamma": 89.38}, "sites": [["Sr", "2i", 0.0959, 0.2087, 0.4241], ["Sr", "2i", 0.2057, 0.4158, 0.6483], ["Sr", "2i", 0.237, 0.0115, 0.0595], ["Sr", "2i", 0.3473, 0.5904, 0.1746], ["Sr", "2i", 0.3972, 0.845, 0.7383], ["Mo", "2i", 0.0783, 0.3563, 0.0252], ["Mo", "2i", 0.3802, 0.785, 0.4134], ["N", "2i", 0.0318, 0.5518, 0.8234], ["N", "2i", 0.0892, 0.8082, 0.9645], ["N", "2i", 0.15, 0.6729, 0.3989], ["N", "2i", 0.2694, 0.9491, 0.4584], ["N", "2i", 0.3476, 0.2991, 0.0514], ["N", "2i", 0.451, 0.1359, 0.783], ["N", "2i", 0.4672, 0.3465, 0.4223]], "relaxed_in": "r²SCAN", "before_relaxation": {"source": "a measured one from the Crystallography Open Database", "space_group": "P-1", "cell": {"a": 6.421, "b": 9.19, "c": 9.263, "alpha": 64.94, "beta": 82.96, "gamma": 89.69}, "sites": [["Sr", "2i", 0.0968, 0.2094, 0.4237], ["Sr", "2i", 0.207, 0.4159, 0.6481], ["Sr", "2i", 0.2346, 0.0096, 0.066], ["Sr", "2i", 0.3489, 0.5889, 0.1723], ["Sr", "2i", 0.3914, 0.8425, 0.7376], ["Mo", "2i", 0.0796, 0.3572, 0.0247], ["Mo", "2i", 0.3821, 0.785, 0.4115], ["N", "2i", 0.0418, 0.5561, 0.8216], ["N", "2i", 0.0864, 0.8076, 0.9696], ["N", "2i", 0.1502, 0.6721, 0.398], ["N", "2i", 0.2703, 0.9508, 0.4555], ["N", "2i", 0.3496, 0.3015, 0.0586], ["N", "2i", 0.445, 0.1377, 0.7852], ["N", "2i", 0.4669, 0.3464, 0.4237]]}}, "notes_on_the_results": {"notes": ["Through its 5 to 7 N, each Sr shares faces with 0 to 2 Sr and 0 to 1 Mo, edges with 5 to 8 Sr and 1 to 3 Mo, and corners with 5 to 9 Sr and 2 to 4 Mo. Through its 4 N, Mo1 shares edges with 4 Sr and 1 Mo, and corners with 8 Sr. Through its 4 N, Mo2 shares a face with 1 Sr, edges with 6 Sr, and corners with 5 Sr.", "The relaxed crystal is itself among the listed phases, one from the Materials Project, and the Materials Project or the COD lists a sample in its space group.", "No moments survive from a start with parallel spins.", "The band gap is direct, at the zone-boundary point k = (0.5, 0, 0.5). Here k is in the reciprocal axes of the conventional cell."]}, "run_times": {"relaxation_and_ground_state": ["The learned potential PET-MAD, first guess at the structure, which DFT may not use (28 atoms): 15 s on 4 vCPUs (AMD EPYC).", "r²SCAN single point, 2 runs (28 atoms): 15 s (24 k-points, spin-polarised) and 19 s (80 k-points) on 16 vCPUs (AMD EPYC).", "r²SCAN relaxation (28 atoms, 24 k-points, 7 steps): 18 s on 16 vCPUs (Intel Xeon).", "r²SCAN single point with band energies, 2 runs (28 atoms, 24 k-points): 19 s (bands at 107 k-points) and 23 s (bands at 31 k-points) on 16 vCPUs (AMD EPYC).", "Together these used 26 vCPU-minutes."]}}